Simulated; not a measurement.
{"formula": "Rb2Mn3O4", "space_group": "C2/c", "property": "refractive index and optical absorption", "method": {"name": "r²SCAN+U by independent particles, moved to HSE06's gap, without excitons, local fields, phonons or spin–orbit coupling", "program": "dft", "known_error": "We have no test on magnets, and in our tests on 54 other crystals with direct gaps over 1.2 eV, it missed the refractive index measured below the gap by 3% on average."}, "notes": ["In a magnet one shift for all transitions is crude, and those within an ion's own shell, which colour many such crystals, are missing.", "The onsets share the error of HSE06's gap. In our tests on eight chalcogenides of divalent manganese, HSE06 missed the measured gap by 0.3 eV on average, and was about 1 eV too narrow in the one oxide.", "The remaining notes are on the crystal's structure and ground state.", "In our tests on oxides of divalent Mn or Ni, the gap in r²SCAN with a U was mostly too narrow, by up to 1.8 eV.", "r²SCAN+U can choose the wrong magnetic order, or give one to a crystal that really has none."], "caution": "The crystal's structure or ground state is in some doubt; see the notes after the results.", "structure": {"cell": {"a": 15.507, "b": 6.693, "c": 5.851, "beta": 101.83}, "sites": [["Rb", "8f", 0.1156, 0.1251, 0.4953], ["Mn", "4e", 0, 0.5195, 0.25], ["Mn", "8f", 0.1936, 0.3856, 0.0825], ["O", "8f", 0.0614, 0.3297, 0.0419], ["O", "8f", 0.2412, 0.3746, 0.7815]], "relaxed_in": "r²SCAN+U (U = 1.7 eV on Mn)", "starting_structure": "a calculated one from the Materials Project"}, "values": {"refractive_index_at_long_wavelengths": 1.89, "electronic_permittivity": 3.56, "refractive_index_at_589_nm": 1.97, "refractive_index_at_589_nm_by_polarisation": {"along b": 1.96, "at 32° from a": 1.96, "at 43° from c": 1.98}, "birefringence_at_long_wavelengths": 0.027, "birefringence_at_589_nm": 0.019, "abbe_number": null, "onset_of_direct_absorption_at_1_per_μm_eV": 2.38, "onset_above_band_gap_eV": 0.14, "onset_of_direct_absorption_at_10_per_μm_eV": 4.59, "direct_absorption_at_589_nm_per_μm": 0, "efficiency_of_an_ideal_solar_cell_0.5_μm_thick_by_direct_absorption_percent": 13.1}, "ground_state": {"method": "r²SCAN+U", "program": "dft", "energy_above_hull_meV_per_atom": 0, "magnetic_order": "antiferromagnetic"}, "notes_on_the_results": {"notes": ["Every transition is moved up by 0.75 eV, which makes the least direct gap 2.29 eV, as in HSE06. The band gap in HSE06 is 2.24 eV, and without phonons nothing is absorbed between the two.", "The transition across r²SCAN+U's least direct gap, at Γ, is weak: its Kane energy 2|p|²/m is 0.19 eV, as a mean over polarisations. No transition at that point up to 3.0 eV higher has a mean Kane energy of 1 eV.", "Some polarisation reaches 1 per μm at 2.34 eV, and at 2.55 eV all of them do, a spread of 0.20 eV. The first polarisation lies along b and the last along c, 90° apart.", "Up to 9 eV, the mean ε₂, smoothed, has a peak of 3.1 at 6.5 eV.", "The mean index rises by 0.0715 from 656 to 486 nm, for an Abbe number of 13.5, which doesn't count, since the crystal absorbs at or near those wavelengths.", "Sunlight (AM1.5G) offers 10.0 mA/cm² above the band gap of 2.24 eV, of which a film 500 nm thick on a mirror, with no reflection at its front, absorbs 7.4 by direct transitions. With only the radiative loss of a perfect absorber with that gap, a film's efficiency would be 13.1%.", "The remaining notes are on the crystal's structure and ground state.", "A non-collinear magnetic order, of which none was calculated, is likely to be lower."]}, "run_times": {"this_property": ["HSE06 single point with band energies (18 atoms, 30 k-points, bands at 5 k-points, spin-polarised): 2.3 min on 16 vCPUs (AMD EPYC).", "r²SCAN+U single point with independent-particle optics, 2 runs (18 atoms, 144 k-points, spin-polarised): 84 s (1 k-point for the optics, 58 empty bands) and 20 min (91 empty bands) on 16 vCPUs (AMD EPYC).", "Together these used 6.2 vCPU-hours."]}}